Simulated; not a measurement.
{"formula": "PdCu4Al5", "space_group": "P4/mmm", "property": "relaxed structure and formation energy", "method": {"name": "r²SCAN", "program": "dft", "known_error": "On alloys and other crystals with few anions or none in our tests, it missed measured formation enthalpies by 0.05 eV per atom and volumes by 1.5% on average. Its competing phases and elements may have used any of our builds. Put on one zero, their energies agreed within 0.13 meV per atom in nine of ten, but about one magnetic run in fifty ended in another state."}, "notes": ["A learned potential took the relaxation's first steps, and DFT finished it. No distortion of lower symmetry was looked for, except any that an order of spins or orbitals brings, so the crystal may be unstable against one.", "The hull is built from a list of measured and predicted phases of these elements, in the same method. Most of those were relaxed by a learned potential and then loosely by DFT, which in a few left the potential's cell as it was.", "In our tests the cohesive energies of 22 transition metals missed by 0.4 eV per atom on average, and a compound carries its elements' errors in proportion.", "The states at the Fermi level are averaged over about 0.1 eV.", "A label such as Cu1 counts that element's sites, in the structure's order.", "The formation energy is relative to fcc Pd (ferromagnetic in r²SCAN, unlike the real metal; the moments lower that metal by about 10 meV per Pd atom), fcc Cu and fcc Al.", "Our list of phases has no other structure of this formula, so none was compared."], "values": {"formation_energy_eV_per_atom": -0.334, "energy_above_hull_meV_per_atom": 44, "cohesive_energy_eV_per_atom": 4.1, "band_gap_eV": 0.0, "states_at_fermi_level_per_eV_per_atom": 0.21, "unenhanced_sommerfeld_coefficient_mJ_per_K2_per_mol_of_atoms": 0.5, "density_g_per_cm3": 6.23, "volume_Å3_per_atom": 13.21, "magnetic_order": "none", "dimensions_of_bonding": 3, "is_polar": false, "nearest_neighbours_Å": {"Cu–Al": 2.56, "Pd–Al": 2.62}, "neighbours": {"Pd": "8 Al at 2.62 Å, 2 Cu at 2.94 Å and 4 Pd at 3.05 Å", "Cu1": "8 Al (4 at 2.56 and 4 at 2.60 Å), 1 Cu at 2.78 Å and 1 Pd at 2.94 Å", "Cu2": "8 Al (4 at 2.56 and 4 at 2.57 Å) and 2 Cu at 2.77 and 2.78 Å", "Al1": "8 Cu at 2.56 Å and 2 Al at 2.79 Å", "Al2": "4 Cu at 2.60 Å, 4 Pd at 2.62 Å and 6 Al (1 at 2.82, 1 at 2.99 and 4 at 3.05 Å)", "Al3": "8 Cu (4 at 2.56 and 4 at 2.57 Å) and 2 Al at 2.79 and 2.82 Å"}, "lowest_mixture_of_other_formulas": [{"formula": "CuAl", "space_group": "C2/m", "share_of_atoms": 0.62, "formation_energy_eV_per_atom": -0.238, "structure_is_from": "the Materials Project"}, {"formula": "Pd2Al3", "space_group": "P-3m1", "share_of_atoms": 0.25, "formation_energy_eV_per_atom": -0.804, "structure_is_from": "the Materials Project"}, {"formula": "Cu9Al4", "space_group": "P-43m", "share_of_atoms": 0.13, "formation_energy_eV_per_atom": -0.23, "structure_is_from": "the Materials Project"}], "energy_above_that_mixture_meV_per_atom": 44}, "structure": {"cell": {"a": 3.047, "c": 14.226}, "sites": [["Pd", "1a", 0, 0, 0], ["Cu", "2g", 0, 0, 0.207], ["Cu", "2g", 0, 0, 0.4026], ["Al", "1d", 0.5, 0.5, 0.5], ["Al", "2h", 0.5, 0.5, 0.1051], ["Al", "2h", 0.5, 0.5, 0.3035]], "relaxed_in": "r²SCAN", "before_relaxation": {"source": "a calculated one from the Alexandria database", "space_group": "P4/mmm", "cell": {"a": 3.09, "c": 14.286}, "sites": [["Pd", "1a", 0, 0, 0], ["Cu", "2g", 0, 0, 0.2067], ["Cu", "2g", 0, 0, 0.402], ["Al", "1d", 0.5, 0.5, 0.5], ["Al", "2h", 0.5, 0.5, 0.1049], ["Al", "2h", 0.5, 0.5, 0.3026]]}}, "notes_on_the_results": {"notes": ["No lower state came from starting with parallel spins."]}, "run_times": {"relaxation_and_ground_state": ["The learned potential PET-MAD, first guess at the structure, which DFT may not use (10 atoms): 12 s on 4 vCPUs (AMD EPYC).", "r²SCAN single point, 5 runs (10 atoms): from 10 s (64 k-points, spin-polarised) to 19 s (676 k-points) on 4 vCPUs (AMD EPYC), summing to 66 s.", "r²SCAN relaxation (10 atoms, 288 k-points, 5 steps): 16 s on 4 vCPUs (AMD EPYC).", "r²SCAN relaxation (10 atoms, 676 k-points, 8 steps): 18 s on 16 vCPUs (AMD EPYC).", "r²SCAN single point with band energies (10 atoms, 324 k-points, bands at 175 k-points): 9 s on 16 vCPUs (AMD EPYC).", "Together these used 13 vCPU-minutes."]}}